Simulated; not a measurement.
{"formula": "HgZnS2", "space_group": "Cm", "property": "point defect", "of": {"defect": "interstitial S"}, "method": {"name": "r²SCAN supercell at one k-point, searched from several starting structures in PBEsol, corrected for its size, and set against HSE06's band edges", "program": "VASP 6.6.1, with our DFT code for the band edges and the permittivity, and pydefect 0.10.1 for the correction"}, "notes": ["Charges from +4 to −2 were calculated, in a supercell of 48 atoms whose images lie 10.6 Å apart. There, at one mean-value k-point, away from Γ, VASP relaxed 25 defect structures with PBEsol, and then, with r²SCAN, the best at each charge that the defect held. A relaxation stops, often at its first step in the second functional, once it is predicted to gain under 4 meV more in the first or 8 meV in the second, and that gain is counted. One that runs out of steps may have up to 50 meV left. The size correction (after Kumagai and Oba) uses a static permittivity of 12.5 to 16.0 by axis.", "Each charge's spin was chosen at a k-point that splits degenerate levels, and in PBEsol unless another came close there, so a higher one may be the true one. Only its likeliest places were calculated, so a lower one may have been missed. Only the nearest neighbours are listed, so longer bonds may be left out."], "caution": "Some of these results are doubtful; see the notes after them.", "structure": {"cell": {"a": 13.21, "b": 3.96, "c": 6.98, "beta": 99.4}, "sites": [["Hg", "2a", 0, 0, 0], ["Hg", "2a", 0.2428, 0, 0.7271], ["Zn", "2a", 0.4916, 0, 0.4785], ["Zn", "2a", 0.7483, 0, 0.2392], ["S", "2a", 0.1968, 0, 0.0686], ["S", "2a", 0.4386, 0, 0.7799], ["S", "2a", 0.6703, 0, 0.5165], ["S", "2a", 0.9279, 0, 0.317]], "relaxed_in": "r²SCAN", "starting_structure": "a calculated one from the Alexandria database"}, "values": {"host_band_gap_eV": 1.52, "stable_charges": [2, 0], "further_charges_may_be_stable": true, "transition_levels": [{"charges": "+2/0", "above_valence_band_eV": 0.69, "below_conduction_band_eV": 0.83}], "formation_energy_with_fermi_level_at_valence_band_top_eV": {"+3": 0.56, "+2": 0.42, "+1": 1.17, "0": 1.81}, "formation_energy_with_fermi_level_in_mid_gap_eV": 1.81, "growth_for_these_energies": {"favours_the_defect": "most", "chemical_potentials_from_elements_at_0_K_eV": {"S": 0.0}, "in_equilibrium_with": ["the phases into which the crystal would decompose, in its place", "elemental S"]}, "opposite_growth": {"chemical_potentials_from_elements_at_0_K_eV": {"S": -0.48}, "in_equilibrium_with": ["the phases into which the crystal would decompose, in its place", "elemental Hg", "solid HgS from the Materials Project"], "adds_to_formation_energy_eV": 0.48}}, "ground_state": {"method": "r²SCAN", "program": "our DFT code", "energy_above_hull_meV_per_atom": 29, "magnetic_order": "none"}, "notes_on_the_results": {"notes": ["Aligned by the mean electrostatic potential, HSE06's valence-band top lies 0.38 eV below r²SCAN's, and its conduction-band bottom 0.24 eV above r²SCAN's, whose gap is 0.90 eV with the supercell's settings. These values leave out spin–orbit coupling, which hardly changes the ground state's gap. Unless it is said below, a deep level stays put while those edges move, so its depth changes by that edge's shift.", "The level (+2/0) takes more than one electron at once, but there the charge +1 lies 0.05 eV higher, so near that a negative U isn't shown.", "At a charge of 0, it has 1 S at 2.04 Å, and one S atom has moved 0.9 Å away from it. At a charge of +2, it has 2 S at 2.05 to 2.13 Å, and one Hg atom has moved 1.1 Å away from it.", "These energies put the crystal 29 meV per atom above its competing phases of other formulas, which is within the functional's error, so it is taken as level with them, which narrows the chemical potentials' range or fixes them.", "At a charge of +2 the defect can capture an electron from the conduction-band bottom, which frees 0.78 eV. Its luminescence isn't settled, since with the atoms held the charge of +1 didn't stay on the defect, so these numbers are only for information. The atoms then move, by 14.3 amu^½ Å in mass-weighted distance, and give 1.18 eV to phonons, which is more than that, so it gives off no light. Of that relaxation, 0.10 eV is the correction for the cell's size, mostly for the ions' polarisation beyond it. The motion and its forces are only those within the cell. By the forces that set off that motion, the phonons' mean energy is 8 meV, and so the Huang–Rhys factor is 148. The two states' parabolas cross 0.03 eV up, which is the classical barrier to capture without light. Any error in HSE06's gap passes into these energies. This capture is at the level (+2/+1), 0.74 eV above the valence-band top and 0.78 eV below the conduction-band bottom. That isn't among the levels above, since the state at a charge of +1 misses being stable by 0.05 eV where it comes nearest. In that state, with one unpaired electron and 64% of the atoms' spin on two S, it has 1 S at 1.98 Å, and one S atom has moved 0.8 Å away from it.", "With the Fermi level at the valence-band top, the formation energy is 1.50 eV at a charge of +4 and 6.09 eV at −2. By these runs those charges are never stable, and in a larger cell the defect may not keep them.", "The remaining notes are on the crystal's structure and ground state.", "Without spin–orbit coupling, a narrow gap in r²SCAN of a compound of Sb, Te, Hg or Tl can be too wide as well as too narrow."], "on_the_method": {"known_error": "This sort of defect wasn't checked systematically, but donors' levels deeper than 0.1 eV were 0.4 eV from measured ones on average, and anion vacancies' 0.6 eV; formation energies were 0.5 eV off for Schottky and Frenkel pairs, nearly all in halides, and a like calculation of neutral oxygen vacancies was 0.8 eV off."}}, "run_times": {"this_property": ["Our DFT code, r²SCAN single point (8 atoms, 60 k-points): 12 s on 4 vCPUs (Intel Xeon).", "Our DFT code, HSE06 single point (8 atoms, 80 k-points): 56 s on 16 vCPUs (Intel Xeon).", "Our DFT code, r²SCAN single point with band energies (8 atoms, 135 k-points, bands at 4 k-points): 21 s on 4 vCPUs (Intel Xeon).", "Our DFT code, r²SCAN DFPT Γ-point phonons, permittivity and Born charges with their ground state (8 atoms, 128 k-points, further k-points of its own for the field's response): 67 s on 16 vCPUs (AMD EPYC).", "pydefect, finite-size charge corrections, 27 runs: 2 to 4 s each on 4 vCPUs, summing to 66 s.", "Its runs, timed or not, include those on the perfect crystal, and any on an element, but not those behind its hull of competing phases."]}}